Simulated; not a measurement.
{"material": "amorphous Si₆₆Al₂₇P₇ oxide", "family": "silicate glasses and oxynitrides", "design": {"base": "Si", "second": "P", "second_percent": 7, "third": "Al", "third_percent": 27, "fourth": null, "fourth_percent": 0, "nitrogen": 0}, "nominal_atomic_percent": {"Al": 9.31, "O": 65.52, "P": 2.41, "Si": 22.76}, "method": "One cell of this glass, which learned potentials quenched from the melt and DFT then relaxed. One cell's values scatter about the glass's. Springs kept the hot anions from pairing. So fast a quench leaves more disorder than a real glass has, and the composition may really crystallise or unmix. VASP then calculated the cells in r²SCAN+rVV10 at one k-point, without spin. A cell counts as relaxed if no force is over 0.15 eV/Å. A learned potential proposes how the ions follow a strain or a field, and directions in which it slides are pinned. That can leave one cell's modulus a fifth too high. The moduli are Voigt's averages, an upper bound. Neighbours are counted within 1.32 times the cation's usual distance to its three nearest anions, and their means are over the cations. The mean bond length averages each kind of bond's median. The formation energy is from the elements' crystals and molecules, whose runs had their own cutoff and k-meshes, with no correction. The electrons' responses are plain r²SCAN's. The spectrum is of independent electrons on a finer mesh, with the empty bands raised by HSE06's shift. Tauc's line is fitted where α is 30,000 to 200,000 per cm, and no gap is given where it ends well below the cells' lowest transitions. The index is at 633 nm, from ε∞ in a finite field, with that spectrum's dispersion.", "check_against_measurements": {"summary": "Against measurements on dense films and bulk glasses of oxides and oxynitrides, this method's mean error, and its root-mean-square error in a change, were: density 1% low and 5% (45 cases); Young's modulus 18% low and 21% (29 cases); index 1% high and 3% (34 cases); dielectric constant κ 3% low and 37% (76 cases); Tauc gap 13% low and 23% (31 cases, and 1 with no value). Over amorphous materials of all sorts, they were 1% high and 2% for 50 bond lengths, and 1% high and 13% for 53 coordination numbers. No formation energy or thermal conductivity was compared.", "properties": {"density": {"bar": "met", "least_change_taken_as_resolved": "12%"}, "Young's modulus": {"bar": "missed, with an error in a change of 21% (23% among films), against a bar of 11% and 64% for predicting no change", "least_change_taken_as_resolved": "26%"}, "refractive index": {"bar": "missed, with an error in a change of 4.1% among films, against a bar of 3.5% and 19% for predicting no change", "least_change_taken_as_resolved": "7%"}, "dielectric constant κ": {"bar": "missed, with an error in a change of 37% (45% among films), against a bar of 15% and 90% for predicting no change", "least_change_taken_as_resolved": "57%"}, "Tauc gap": {"bar": "missed, with an error in a change of 23%, against a bar of 9% and 39% for predicting no change", "least_change_taken_as_resolved": "26%"}, "mean bond length": {"bar": "missed, with an error in a change of 2.7% among films, against a bar of 2% and 22% for predicting no change", "least_change_taken_as_resolved": "4%"}, "mean coordination number": {"bar": "missed, with an error in a change of 13% (15% among films), against a bar of 10% and 69% for predicting no change", "least_change_taken_as_resolved": "17%"}}}, "atoms_in_the_cell": {"Al": 9, "O": 67, "P": 3, "Si": 23}, "density_g_per_cm3": 2.278, "youngs_modulus_gpa": 66.009, "mean_coordination": 4.0, "mean_bond_length_angstrom": 1.644, "formation_energy_ev_per_atom": -2.939, "static_dielectric_constant": 4.12, "refractive_index": 1.482, "tauc_gap_ev": 7.026, "bulk_modulus_gpa": 43.317, "shear_modulus_gpa": 26.488, "electronic_dielectric_constant": 2.171, "hse06_gap_between_levels_at_gamma_ev": 5.94, "failures": [], "structure_from_the_learned_potential": {"cubic_cell_side_angstrom": 11.456, "positions_angstrom": {"Al": [[7.579, 10.864, 10.964], [1.507, 5.379, 5.947], [7.599, 9.343, 6.531], [4.826, 8.368, 2.784], [6.196, 4.676, 3.52], [0.469, 1.011, 7.245], [9.822, 5.565, 6.109], [0.054, 9.588, 8.706], [2.286, 7.761, 4.124]], "O": [[1.612, 11.074, 1.804], [5.397, 1.118, 5.234], [10.761, 8.757, 4.677], [3.597, 1.103, 10.469], [3.646, 10.874, 6.215], [5.896, 3.56, 4.853], [3.559, 2.655, 4.55], [3.525, 7.577, 10.49], [6.55, 6.329, 4.001], [0.962, 2.742, 4.278], [11.065, 9.223, 1.8], [4.275, 3.178, 0.365], [8.084, 7.362, 10.161], [5.962, 0.026, 11.299], [8.785, 10.078, 3.289], [5.794, 6.074, 10.858], [6.394, 9.292, 2.965], [2.491, 3.588, 2.25], [0.005, 10.984, 11.205], [7.135, 2.775, 7.724], [9.035, 0.359, 10.631], [10.856, 6.796, 0.746], [10.138, 4.793, 2.157], [10.038, 8.951, 9.352], [0.298, 4.077, 8.862], [1.263, 7.279, 2.741], [3.593, 10.098, 11.083], [10.801, 2.048, 6.39], [8.663, 4.727, 6.987], [1.466, 8.741, 0.456], [3.423, 5.615, 0.628], [11.159, 11.449, 8.685], [9.309, 3.165, 9.073], [11.141, 1.977, 10.407], [1.957, 9.396, 4.664], [9.791, 3.207, 4.255], [10.45, 7.037, 6.629], [4.622, 2.86, 6.832], [5.494, 0.644, 7.787], [0.387, 9.204, 7.077], [1.691, 2.068, 7.873], [10.573, 4.458, 11.077], [8.184, 8.233, 5.023], [7.507, 9.841, 9.609], [8.336, 5.55, 0.367], [9.115, 5.81, 4.351], [1.311, 7.113, 5.567], [4.881, 4.557, 2.5], [5.041, 7.683, 1.236], [2.887, 0.193, 3.826], [8.95, 10.36, 5.98], [1.62, 9.256, 9.44], [7.975, 8.208, 7.713], [1.152, 0.119, 5.936], [6.13, 10.11, 6.165], [11.308, 4.614, 5.747], [2.231, 4.703, 7.333], [5.213, 2.808, 9.41], [3.941, 0.454, 1.531], [3.598, 9.65, 2.444], [7.933, 9.805, 0.977], [3.959, 7.513, 3.967], [7.691, 4.088, 2.885], [8.314, 7.762, 2.525], [2.731, 3.58, 9.715], [2.351, 4.978, 4.501], [7.445, 4.912, 9.337]], "P": [[7.794, 9.27, 2.362], [4.87, 2.58, 5.329], [3.052, 11.04, 2.436]], "Si": [[8.142, 3.933, 8.265], [1.777, 3.58, 8.391], [9.16, 4.353, 3.339], [3.758, 4.257, 1.444], [7.383, 5.985, 10.541], [2.63, 8.9, 10.59], [8.455, 8.611, 9.198], [5.168, 11.337, 6.38], [7.965, 6.994, 3.973], [5.657, 2.244, 7.999], [0.603, 10.154, 0.934], [4.379, 0.03, 11.387], [9.923, 5.438, 0.685], [0.035, 8.097, 6.029], [2.34, 10.813, 5.248], [11.105, 3.027, 5.197], [9.343, 9.49, 4.725], [10.684, 3.429, 9.859], [2.317, 3.533, 3.85], [10.563, 0.485, 10.205], [0.377, 7.774, 1.552], [4.48, 6.741, 0.094], [3.901, 2.691, 10.346]]}}, "structure_relaxed_by_dft": {"cubic_cell_side_angstrom": 11.44, "positions_angstrom": {"Al": [[7.57, 10.84, 10.948], [1.513, 5.381, 5.94], [7.597, 9.329, 6.519], [4.815, 8.359, 2.781], [6.178, 4.672, 3.527], [0.465, 1.006, 7.236], [9.813, 5.568, 6.103], [0.055, 9.584, 8.689], [2.293, 7.748, 4.125]], "O": [[1.616, 11.055, 1.805], [5.376, 1.11, 5.228], [10.751, 8.749, 4.659], [3.583, 1.098, 10.453], [3.63, 10.849, 6.209], [5.883, 3.539, 4.839], [3.545, 2.653, 4.56], [3.519, 7.56, 10.47], [6.535, 6.315, 4.024], [0.952, 2.735, 4.284], [11.052, 9.214, 1.813], [4.278, 3.172, 0.367], [8.072, 7.354, 10.148], [5.957, 0.021, 11.282], [8.769, 10.051, 3.269], [5.783, 6.053, 10.846], [6.383, 9.278, 2.943], [2.48, 3.565, 2.245], [0.005, 10.97, 11.19], [7.127, 2.766, 7.708], [9.022, 0.358, 10.619], [10.845, 6.797, 0.748], [10.129, 4.789, 2.155], [10.03, 8.937, 9.336], [0.296, 4.076, 8.832], [1.266, 7.263, 2.749], [3.579, 10.083, 11.081], [10.77, 2.042, 6.396], [8.652, 4.722, 6.966], [1.467, 8.725, 0.465], [3.404, 5.603, 0.63], [11.149, 11.438, 8.672], [9.302, 3.159, 9.054], [11.136, 1.981, 10.398], [1.947, 9.387, 4.634], [9.776, 3.221, 4.26], [10.438, 7.042, 6.622], [4.612, 2.852, 6.826], [5.481, 0.635, 7.78], [0.399, 9.207, 7.06], [1.691, 2.064, 7.853], [10.567, 4.461, 11.055], [8.165, 8.232, 5.013], [7.499, 9.829, 9.579], [8.326, 5.545, 0.369], [9.11, 5.813, 4.347], [1.317, 7.112, 5.563], [4.866, 4.55, 2.506], [5.026, 7.665, 1.237], [2.89, 0.197, 3.818], [8.943, 10.356, 5.97], [1.608, 9.248, 9.436], [7.98, 8.184, 7.691], [1.14, 0.133, 5.913], [6.127, 10.09, 6.143], [11.297, 4.612, 5.756], [2.244, 4.696, 7.315], [5.205, 2.798, 9.401], [3.936, 0.459, 1.529], [3.6, 9.642, 2.438], [7.925, 9.769, 0.96], [3.968, 7.512, 3.982], [7.674, 4.098, 2.883], [8.293, 7.74, 2.518], [2.719, 3.572, 9.707], [2.344, 4.976, 4.489], [7.442, 4.908, 9.318]], "P": [[7.779, 9.247, 2.346], [4.857, 2.57, 5.324], [3.052, 11.027, 2.432]], "Si": [[8.133, 3.925, 8.246], [1.78, 3.578, 8.373], [9.146, 4.359, 3.337], [3.747, 4.244, 1.446], [7.373, 5.974, 10.527], [2.627, 8.883, 10.577], [8.448, 8.595, 9.179], [5.155, 11.31, 6.371], [7.946, 6.986, 3.975], [5.65, 2.235, 7.99], [0.599, 10.145, 0.938], [4.373, 0.029, 11.372], [9.915, 5.438, 0.683], [0.041, 8.097, 6.015], [2.328, 10.801, 5.232], [11.084, 3.027, 5.207], [9.335, 9.485, 4.711], [10.675, 3.43, 9.84], [2.307, 3.525, 3.848], [10.55, 0.49, 10.189], [0.385, 7.765, 1.56], [4.469, 6.723, 0.093], [3.892, 2.685, 10.335]]}}, "run_times": ["melt and quench on the learned potential PET-MAD-S 1.6 (with VASP's single points, to correct its pressure), 6 runs (101 to 102 atoms): 5,761 to 7,866 s each on 4 vCPUs (AMD EPYC).", "r²SCAN+rVV10 relaxation in VASP, 6 runs (101 to 102 atoms): 271 to 660 s each on 16 vCPUs (AMD EPYC, Intel Xeon).", "r²SCAN response to a field in VASP, 4 runs (101 to 102 atoms): 638 to 1,121 s each on 16 vCPUs (AMD EPYC, Intel Xeon).", "r²SCAN response to a field in VASP (again, by damped steps, as the Born charges had missed their sum rule), 3 runs (101 to 102 atoms): 824 to 1,633 s each on 16 vCPUs (AMD EPYC, Intel Xeon).", "r²SCAN+rVV10 force constants in VASP, 4 runs (101 to 102 atoms): 275 to 870 s each on 16 vCPUs (AMD EPYC).", "r²SCAN+rVV10 elastic constants in VASP, 6 runs (101 to 102 atoms): 706 to 1,516 s each on 16 vCPUs (AMD EPYC, Intel Xeon).", "HSE06 levels in VASP, 4 runs (101 to 102 atoms): 134 to 171 s each on 16 vCPUs (AMD EPYC, Intel Xeon).", "r²SCAN optical spectrum in VASP, 4 runs (101 to 102 atoms): 334 to 751 s each on 16 vCPUs (AMD EPYC, Intel Xeon)."]}